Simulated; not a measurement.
{"formula": "WS2", "space_group": "R3m", "property": "point defect", "of": {"defect": "P on S's site", "site": ["S", "3a", 0, 0, 0.4168]}, "method": {"name": "HSE06 supercell at one k-point, with the atoms held where r²SCAN+rVV10 left them after a search in PBEsol, and corrected for its size", "program": "VASP 6.6.1, with our DFT code for the band gap and the permittivities, and pydefect 0.10.1 for the correction", "known_error": "Only two deep acceptors' levels were checked, which were 0.06 and 0.13 eV deeper than measured."}, "notes": ["Charges from +1 to −1 were calculated, in a supercell of 48 atoms whose images lie 9.6 Å apart. There, at one mean-value k-point, away from Γ, VASP relaxed seven defect structures with PBEsol, and then, with r²SCAN+rVV10, the best at each charge that the defect held. A relaxation stops, often at its first step in the second functional, once it is predicted to gain under 4 meV more in the first or 8 meV in the second, and that gain is counted. One that runs out of steps may have up to 50 meV left. The size correction (after Kumagai and Oba) uses a static permittivity of 5.5 to 13.4 by axis. Of two sites it is on the one that is lowest at a charge of −1, by 0.00 eV in PBEsol. Its other charges were started only there, and on another site its levels may differ.", "Only the nearest neighbours are listed, so longer bonds may be left out.", "A shallow level's depth isn't the hybrid's own, since the model takes its mass and permittivity from the study in r²SCAN.", "The remaining notes are on the crystal's structure and ground state.", "The gap in r²SCAN+rVV10 is typically 20 to 30% too narrow, by our tests.", "With spin–orbit coupling a gap in r²SCAN+rVV10 is usually too narrow, so it needn't be nearer the real one than the gap without."], "structure": {"cell": {"a": 3.172, "c": 18.714}, "sites": [["W", "3a", 0, 0, 0], ["S", "3a", 0, 0, 0.2499], ["S", "3a", 0, 0, 0.4168]], "relaxed_in": "r²SCAN+rVV10", "starting_structure": "a measured one from the Crystallography Open Database"}, "values": {"host_band_gap_eV": 1.61, "stable_charges": [0, -1], "transition_levels": [{"charges": "0/-1", "above_valence_band_eV": 0.09, "below_conduction_band_eV": 1.51, "kind": "shallow acceptor"}]}, "ground_state": {"method": "r²SCAN+rVV10", "program": "our DFT code", "energy_above_hull_meV_per_atom": 0, "magnetic_order": "none"}, "notes_on_the_results": {"notes": ["VASP then ran HSE06 on two of the defect's structures and on the perfect cell, with the atoms held. Those are the states that were stable in r²SCAN or might become so, and the hybrid hasn't tested any other charge. The valence-band top is the perfect cell's highest level, moved by r²SCAN's step from its k-point to the true top, and the gap of 1.6 eV is HSE06's by our DFT code. These values leave out spin–orbit coupling, which narrows the ground state's gap by 0.13 eV.", "As the Fermi level rises through the gap, the defect's charge goes from 0 to −1. (0/−1) is shallow: no deeper state of its hole was found, and a hydrogen-like model with a calculated band mass of 0.67 free-electron masses binds it by roughly 0.092 eV. No positive state was found to be stable in the gap.", "Counting from the valence-band top, the study from r²SCAN+rVV10's energies, in the same gap, has (0/−1) shallow, about 0.092 eV from the valence-band top by a hydrogen-like model.", "At a charge of −1, it has 3 W at 2.45 Å, where S had 3 W at 2.41 Å."]}, "run_times": {"this_property": ["Our DFT code, r²SCAN single point, 2 runs (3 atoms): 2 s (196 k-points) and 3 s (722 k-points) on 4 vCPUs (AMD EPYC).", "Our DFT code, r²SCAN single point with band energies, 3 runs (3 atoms): from 3 s (196 k-points, bands at 37 k-points) to 4 s (196 k-points, bands at 151 k-points) on 4 vCPUs (AMD EPYC), summing to 10 s.", "Our DFT code, HSE06 single point with band energies (3 atoms, 432 k-points, bands at 2 k-points): 15 s on 16 vCPUs (AMD EPYC).", "Our DFT code, r²SCAN DFPT Γ-point phonons, permittivity and Born charges with their ground state (3 atoms, 338 k-points, further k-points of its own for the field's response): 11 s on 4 vCPUs (AMD EPYC).", "pydefect, finite-size charge corrections, 8 runs: 2 to 3 s each on 4 vCPUs (AMD EPYC), summing to 17 s.", "Its runs, timed or not, include those on the perfect crystal, and the semilocal search for the defect's structures."]}}